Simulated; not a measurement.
{"formula": "Cs2Sc2HfTe6", "space_group": "C2/m", "property": "Bader charges", "method": {"name": "r²SCAN+rVV10, with Bader's analysis of the density", "program": "our DFT code", "known_error": "In our tests on over 100 crystals, our DFT code's and VASP's mean charges of an element differed by 0.01 e in the median, and by about 0.3 e at most, in perchlorates, where our DFT code's match a calculation with all the electrons."}, "notes": ["A Bader charge is not an oxidation state: in a salt it's usually smaller, and in an alloy it also counts how the atoms share the space.", "Our own script averages the atoms' charges, and gives any maximum of the density on a bond between two like atoms of a non-metal or metalloid to those atoms.", "The values leave out spin–orbit coupling.", "The remaining notes are on the crystal's structure and ground state.", "Without spin–orbit coupling, a narrow gap in r²SCAN+rVV10 of a compound of Sb, Te, Hg or Tl can be too wide as well as too narrow.", "With spin–orbit coupling a gap in r²SCAN+rVV10 is usually too narrow, so it needn't be nearer the real one than the gap without."], "values": {"mean_charges_e": {"Cs": 0.78, "Sc": 1.7, "Hf": 1.9, "Te": -1.14}, "mean_basin_volumes_Å3": {"Cs": 39.4, "Sc": 11.9, "Hf": 15.0, "Te": 45.7}}, "structure": {"cell": {"a": 7.231, "b": 12.545, "c": 9.372, "beta": 105.26}, "sites": [["Cs", "4g", 0, 0.1675, 0], ["Sc", "4h", 0, 0.3319, 0.5], ["Hf", "2c", 0, 0, 0.5], ["Te", "4i", 0.2703, 0, 0.3182], ["Te", "8j", 0.2288, 0.1629, 0.6832]], "relaxed_in": "r²SCAN+rVV10", "starting_structure": "a calculated one from the Alexandria database"}, "ground_state": {"method": "r²SCAN+rVV10", "program": "our DFT code", "energy_above_hull_meV_per_atom": 0, "magnetic_order": "none"}, "notes_on_the_results": {"notes": ["The basins leave out 5% of the cell, where the density is under 0.001 electrons per bohr³."]}, "run_times": {"this_property": ["Our DFT code, r²SCAN+rVV10 single point with Bader charges (11 atoms, 100 k-points): 15 s on 16 vCPUs (Intel Xeon)."]}}